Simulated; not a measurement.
{"formula": "MnPdTe4", "space_group": "P2/m", "property": "one free layer's structure and bands, and the energy to peel it off the crystal", "method": {"name": "r²SCAN+rVV10", "program": "dft", "known_error": "Layers with moments or a Hubbard U are all but untested against measurement, and in our tests of r²SCAN+rVV10 on others its exfoliation energies lay within the wide scatter of measurements for three crystals and 35% under the one measurement for a fourth, and of gapless layers only graphene has been compared, whose work function it put 0.3 eV too low."}, "notes": ["Energies are for each Å² that the layer has in the crystal.", "The layer's values leave out spin–orbit coupling.", "The free layer keeps the order of spins that it has within the crystal, and no other was tried.", "r²SCAN can give a metal moments that the real one lacks, so the layer's may be false, and so may the bands that it has with them.", "The shortest contact between the crystal's layers is Te–Te.", "The layer was relaxed with about 14 Å of vacuum between its images, keeping its symmetry, and wasn't tested for distortions or unstable vibrations. Its cell is converged to about 0.3% by its stress, with any steps made between relaxations in fixed cells.", "The space group and the ground state are the bulk crystal's, as are the sizes of the errors in the later notes, though their warnings about the method hold for the layer too.", "The remaining notes are on the crystal's structure and ground state.", "r²SCAN+rVV10 can give a metal moments that are too large, or that the real one lacks, and can choose the wrong order."], "values": {"exfoliation_energy_meV_per_Å2": 29.8, "exfoliation_energy_meV_per_atom": 138, "layer_band_gap_eV": 0.0, "layer_states_at_fermi_level_per_eV_per_atom": 0.48, "layer_work_function_eV": 4.79, "layer_magnetic_order": "ferromagnetic", "layer_net_moment_μB_per_formula_unit": 2.97, "layer_thickness_between_outermost_nuclei_Å": 3.06, "layer_strain_when_freed_percent": {"least": -4.2, "greatest": -3.9}, "layer_spacing_in_the_crystal_Å": 5.51, "shortest_contact_between_layers_Å": 3.45}, "structure": {"free_layer": {"layer_group_in_its_standard_setting": "p2/m11", "cell": {"a": 3.858, "b": 6.625, "gamma": 90.0}, "columns": ["element", "x", "y", "height_Å", "moment_within_its_sphere_μB"], "atoms": [["Mn", 0.0, 0.0, 0.0, 3.47], ["Pd", 0.5, 0.5, 0.0, -0.02], ["Te", 0.5, 0.8352, -1.532, -0.12], ["Te", 0.0, 0.3336, -1.508, -0.07], ["Te", 0.0, 0.6664, 1.508, -0.07], ["Te", 0.5, 0.1648, 1.532, -0.12]], "relaxed_in": "r²SCAN+rVV10"}, "bulk_crystal": {"cell": {"a": 5.507, "b": 4.013, "c": 6.917, "beta": 89.98}, "sites": [["Mn", "1a", 0, 0, 0], ["Pd", "1f", 0, 0.5, 0.5], ["Te", "2m", 0.2545, 0, 0.3368], ["Te", "2n", 0.266, 0.5, 0.834]], "relaxed_in": "r²SCAN+rVV10", "starting_structure": "a calculated one from the Alexandria database"}}, "ground_state": {"method": "r²SCAN+rVV10", "program": "dft", "energy_above_hull_meV_per_atom": 25, "magnetic_order": "ferromagnetic"}, "run_times": {"this_property": ["r²SCAN+rVV10 single point, 13 runs (6 atoms, spin-polarised): from 15 s (126 k-points, cell with vacuum) to 71 s (1,344 k-points) on 16 vCPUs (AMD EPYC), summing to 10 min.", "r²SCAN+rVV10 relaxation in a fixed cell, 8 runs (6 atoms, 112 k-points, spin-polarised, cell with vacuum): from 19 s (4 steps) to 26 s (5 steps) on 16 vCPUs (AMD EPYC), summing to 3.0 min.", "r²SCAN+rVV10 single point with band energies (6 atoms, 126 k-points, bands at 176 k-points, spin-polarised, cell with vacuum): 27 s on 16 vCPUs (AMD EPYC).", "Together these used 3.6 vCPU-hours."]}}